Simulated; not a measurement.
{"formula": "Sc3CuZn2", "space_group": "Cmmm", "property": "orbital make-up of the electronic states", "method": {"name": "r²SCAN, with Löwdin's projections of the states", "program": "our DFT code", "known_error": "In our tests on 61 crystals, our DFT code and VASP agreed within 0.05 eV on a centre and 1 point on a share nine times in ten, but another choice of orbitals often changes a share by 10 to 60% of itself, and typically moves a centre by 0.1 eV, or by 0.3 for an early metal's d and 0.7 for a metal's p."}, "notes": ["Our DFT code projects the states on free atoms' orbitals, made orthogonal by Löwdin's method, and our own script averages over energy, so counts and shares are approximate.", "A shell's centre is the mean energy of the middle 80% of its filled states, over all its element's atoms, and its marks are the means around their 10% and 90% points. Its count includes its share of the bonds, so a formally empty shell has one too.", "In our tests against measurement (in arXiv:1505.05245 and arXiv:2007.11150), r²SCAN put the d states of Zn and Cd 1.6 to 3.2 eV too high.", "Energies are from the Fermi level, and states are counted down to −12 eV, or −17 for Sc 3d and Zn 3d. A shell may have gaps between its marks, so its centre is a mean and needn't be a level. Weight in a distant band can pull a mark far out, and the centre too.", "Densities of states are of both spins, and are converged to about 5%, except beside narrow peaks and in dips. Those at the Fermi level are averaged over about 0.1 eV, so beside a steep edge they take in its tail.", "The rest of the states lies in shells that aren't named, such as most elements' outer s, or in no orbital, as between the atoms. Most metals' empty p shells aren't projected on, so their neighbours' counts and shares take in part of that weight.", "The d shell of Sc is wide enough to take in part of the neighbours' states, so its weight in the filled states and at the Fermi level can be too high."], "values": {"filled_shells": {"Sc 3d": {"electrons_per_atom": 2.1, "centre_eV": -1.69, "lower_mark_eV": -4.4, "upper_mark_eV": -0.2}, "Cu 3d": {"electrons_per_atom": 9.7, "centre_eV": -3.29, "lower_mark_eV": -3.6, "upper_mark_eV": -2.8}, "Zn 3d": {"electrons_per_atom": 9.9, "centre_eV": -7.28, "lower_mark_eV": -7.4, "upper_mark_eV": -7.1}}, "states_at_the_fermi_level_per_eV_per_atom": 0.73, "mean_states_per_eV_per_atom_in_ranges_from_the_fermi_level": {"−1.5 to 0 eV": 0.65, "−0.3 to 0 eV": 0.67, "0 to 0.3 eV": 0.74, "0 to 1.5 eV": 0.84}, "shares_at_the_fermi_level_percent": {"Sc 3d": 71, "Cu 3d": 3, "Zn 3d": 1, "the rest": 26}, "states_at_the_fermi_level_per_eV_per_atom_of_its_element": {"Sc 3d": 1.03, "Cu 3d": 0.11, "Zn 3d": 0.019}}, "structure": {"cell": {"a": 4.675, "b": 13.994, "c": 3.296}, "sites": [["Sc", "2a", 0, 0, 0], ["Sc", "4i", 0, 0.3382, 0], ["Cu", "2c", 0.5, 0, 0.5], ["Zn", "4j", 0, 0.1704, 0.5]], "relaxed_in": "r²SCAN", "starting_structure": "a calculated one from the Alexandria database"}, "ground_state": {"method": "r²SCAN", "program": "our DFT code", "energy_above_hull_meV_per_atom": 5, "magnetic_order": "none"}, "notes_on_the_results": {"notes": ["Within 1.5 eV of the Fermi level the density of states, per eV and atom and averaged over about 0.1 eV, is highest (1.30) at +0.45 eV. It stays above half of that from −0.23 to +0.62 eV. Within 1.5 eV of the Fermi level it is lowest (0.20) at +0.85 eV."]}, "run_times": {"this_property": ["Our DFT code, r²SCAN single point with density of states (6 atoms, 704 k-points, 4,500-point k-mesh for the density of states): 26 s on 16 vCPUs (AMD EPYC)."]}}